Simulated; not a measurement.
{"formula": "Sr3Cr2MoO9", "space_group": "P-3m1", "property": "phonon spectrum", "method": {"name": "harmonic phonons by finite displacements in r²SCAN+U", "program": "Our DFT code for the forces and phonopy 4.13 for the interpolation, with our own scripts for the force constants and sums", "known_error": "In our tests of r²SCAN, 11 of 136 crystals with a measured structure had an imaginary mode, and in 7 crystals whose lowest mode was at 20i to 73i cm⁻¹, VASP's lay within 9 cm⁻¹ of it."}, "notes": ["The force constants are from frozen waves at 4 distinct wavevectors, on a superlattice that is at least 11 Å across.", "The LO–TO splitting is from Born charges and ε∞ found by perturbation theory in our DFT code with PBEsol+U, on the crystal as relaxed in PBEsol+U, with a U of 2.8 eV on Cr and 4.38 eV on Mo, so the longitudinal modes and the highest frequency are less sure than the rest.", "The zone's boundary is listed only where a wave doubles the cell.", "The dispersion's lines are in the reciprocal axes of the conventional cell, and run from Γ up to the wave that doubles the primitive cell. A point with * is interpolated, which is least sure for the lowest branches, and can make a real mode imaginary. At ζ = 0 the longitudinal modes have their shift for that direction.", "A negative frequency is an imaginary one.", "The remaining notes are on the crystal's structure and ground state.", "In our tests on oxides, the gap in r²SCAN with a U missed measured ones by 0.5 eV on average, and was about as often too wide as too narrow.", "r²SCAN+U can choose the wrong magnetic order, or give one to a crystal that really has none."], "caution": "Some of these results are doubtful; see the notes after them.", "values": {"has_imaginary_modes": true, "most_imaginary_frequency_cm-1": -62, "most_imaginary_at": "A", "highest_frequency_cm-1": 819, "optical_frequencies_at_gamma_cm-1": [115, 116, 116, 119, 119, 123, 129, 142, 142, 145, 145, 150, 155, 160, 160, 291, 294, 294, 298, 321, 321, 349, 349, 354, 354, 363, 363, 401, 401, 444, 444, 457, 468, 596, 596, 606, 630, 630, 637, 637, 795, 809], "frequencies_at_zone_boundary_cm-1": {"A": [-62, -39, -39, 86, 86, 90, 90, 123, 132, 135, 135, 147, 161, 161, 179, 179, 183, 227, 233, 268, 307, 307, 322, 322, 361, 361, 371, 371, 378, 378, 379, 440, 447, 447, 467, 467, 608, 608, 616, 616, 641, 641, 762, 769, 819], "M": [45, 96, 99, 108, 110, 111, 115, 118, 134, 138, 162, 185, 189, 199, 203, 227, 232, 238, 256, 268, 279, 305, 307, 318, 331, 332, 358, 363, 388, 390, 415, 433, 436, 463, 477, 480, 579, 604, 614, 620, 630, 646, 778, 779, 798], "L": [101, 103, 104, 105, 112, 114, 123, 139, 147, 149, 162, 164, 176, 189, 197, 206, 218, 232, 277, 287, 295, 307, 308, 317, 325, 340, 341, 366, 367, 381, 417, 423, 423, 465, 478, 495, 585, 591, 618, 619, 636, 640, 754, 787, 800]}, "dispersion_cm-1": {"(ζ, 0, 0)": {"ζ = 0": [0, 0, 0, 115, 116, 116, 119, 120, 123, 129, 142, 145, 145, 148, 150, 155, 160, 181, 291, 294, 294, 298, 321, 321, 349, 354, 354, 363, 363, 391, 401, 444, 444, 445, 457, 468, 596, 606, 631, 631, 637, 637, 743, 795, 809], "ζ = 1/4*": [67, 69, 80, 105, 117, 119, 119, 122, 125, 134, 152, 160, 163, 169, 177, 182, 207, 214, 269, 279, 287, 302, 307, 323, 344, 345, 352, 365, 368, 402, 411, 434, 440, 454, 468, 475, 599, 605, 613, 622, 635, 643, 758, 789, 804], "ζ = 1/2": [45, 96, 99, 108, 110, 111, 115, 118, 134, 138, 162, 185, 189, 199, 203, 227, 232, 238, 256, 268, 279, 305, 307, 318, 331, 332, 358, 363, 388, 390, 415, 433, 436, 463, 477, 480, 579, 604, 614, 620, 630, 646, 778, 779, 798]}, "(ζ, ζ, 0)": {"ζ = 0": [0, 0, 0, 115, 116, 116, 119, 120, 123, 129, 142, 145, 145, 148, 150, 155, 160, 181, 291, 294, 294, 298, 321, 321, 349, 354, 354, 363, 363, 391, 401, 444, 444, 445, 457, 468, 596, 606, 631, 631, 637, 637, 743, 795, 809], "ζ = 1/3*": [101, 101, 104, 104, 106, 111, 130, 130, 139, 153, 153, 163, 187, 187, 192, 243, 243, 260, 269, 269, 269, 293, 293, 319, 327, 343, 343, 395, 400, 400, 409, 409, 424, 466, 481, 481, 585, 594, 594, 635, 637, 637, 783, 783, 797], "ζ = 1/2": [45, 96, 99, 108, 110, 111, 115, 118, 134, 138, 162, 185, 189, 199, 203, 227, 232, 238, 256, 268, 279, 305, 307, 318, 331, 332, 358, 363, 388, 390, 415, 433, 436, 463, 477, 480, 579, 604, 614, 620, 630, 646, 778, 779, 798]}, "(0, 0, ζ)": {"ζ = 0": [0, 0, 0, 115, 116, 116, 119, 119, 124, 129, 142, 142, 145, 145, 155, 160, 160, 179, 291, 294, 294, 299, 321, 321, 349, 349, 354, 363, 363, 401, 401, 443, 444, 444, 457, 468, 596, 596, 631, 631, 637, 637, 731, 796, 809], "ζ = 1/4*": [43, 51, 51, 73, 73, 88, 109, 109, 123, 132, 132, 136, 152, 152, 179, 179, 179, 201, 267, 283, 300, 300, 320, 320, 352, 352, 368, 368, 369, 392, 392, 445, 446, 446, 454, 473, 601, 601, 625, 625, 640, 640, 742, 786, 815], "ζ = 1/2": [-62, -39, -39, 86, 86, 90, 90, 123, 132, 135, 135, 147, 161, 161, 179, 179, 183, 227, 233, 268, 307, 307, 322, 322, 361, 361, 371, 371, 378, 378, 379, 440, 447, 447, 467, 467, 608, 608, 616, 616, 641, 641, 762, 769, 819]}}, "density_of_states": {"bin_width_cm-1": 50, "percent_of_modes": [0, 5, 17, 12, 6, 7, 11, 9, 7, 6, 0, 3, 10, 0, 0, 5, 2], "percent_imaginary": 0.1}, "mean_frequency_cm-1": null, "zero_point_energy_meV_per_atom": null, "vibrational_entropy_J_per_K_mol_atoms": null, "isochoric_heat_capacity_J_per_K_mol_atoms": null}, "structure": {"cell": {"a": 5.507, "c": 6.773}, "sites": [["Sr", "1a", 0, 0, 0], ["Sr", "2d", "1/3", "2/3", 0.3117], ["Cr", "2d", "1/3", "2/3", 0.8397], ["Mo", "1b", 0, 0, 0.5], ["O", "3e", 0.5, 0, 0], ["O", "6i", 0.1638, 0.8362, 0.6627]], "relaxed_in": "r²SCAN+U (U = 1 eV on Cr and 2.7 eV on Mo)", "starting_structure": "a calculated one from the Alexandria database"}, "ground_state": {"method": "r²SCAN+U", "program": "our DFT code", "energy_above_hull_meV_per_atom": 0, "magnetic_order": "antiferromagnetic"}, "notes_on_the_results": {"notes": ["There are imaginary modes at 1 of the 4 wavevectors that were calculated. The lowest calculated mode is 62i cm⁻¹ at A. It has 100% of its kinetic energy on O, and moves the atoms mostly perpendicular to c. O moves furthest. So the crystal would distort at 0 K, unless zero-point motion prevents it. Heat can make such a structure stable, which harmonic phonons can't show.", "The optical frequencies at Γ are without the shift of the longitudinal modes, which takes none above the highest.", "The sums over the modes don't count as values, since they need every mode to be real. With every imaginary mode, which is 0.1% of all, taken as a real one of the same size, the sums over the zone give a mean frequency of 339 cm⁻¹, a zero-point energy of 63.1 meV per atom, and at 298 K an entropy of 20.9 and a heat capacity of 19.5 J/(K·mol of atoms). The lowest gap in the spectrum runs from 495 to 579 cm⁻¹.", "The forces are those of its calculated antiferromagnetic order at 0 K."]}, "run_times": {"this_property": ["Our DFT code, r²SCAN+U single point (15 atoms, 144 k-points, spin-polarised): 34 s on 4 vCPUs (AMD EPYC).", "Our DFT code, r²SCAN+U single point, 56 runs (spin-polarised): from 18 s (15 atoms, 144 k-points) to 55 s (30 atoms, 72 k-points) on 16 vCPUs, summing to 36 min.", "Our DFT code, PBEsol+U single point, 2 runs (15 atoms, spin-polarised): 11 s (4×4×4 k-mesh) and 24 s (288 k-points) on 4 vCPUs (AMD EPYC).", "Our DFT code, PBEsol+U relaxation (15 atoms, 4×4×4 k-mesh, spin-polarised, 7 steps): 28 s on 4 vCPUs (AMD EPYC).", "Our DFT code, PBEsol+U single point with band energies (15 atoms, 288 k-points, bands at 38 k-points, spin-polarised): 12 s on 16 vCPUs (AMD EPYC).", "Our DFT code, PBEsol+U single point with band energies (15 atoms, 288 k-points, bands at 15 k-points, spin-polarised): 25 s on 4 vCPUs (AMD EPYC).", "Our DFT code, PBEsol+U DFPT permittivity and Born charges with their ground state (15 atoms, 144 k-points, further k-points of its own for the field's response, spin-polarised): 41 s on 16 vCPUs (AMD EPYC).", "phonopy, phonon spectrum and thermal properties from given force constants (15 atoms): 5 s on 4 vCPUs (AMD EPYC).", "phonopy, phonon density of states from given force constants (15 atoms): 3 s on 4 vCPUs (AMD EPYC).", "phonopy, phonon dispersion from given force constants (15 atoms): 2 s on 4 vCPUs (AMD EPYC).", "Together these used 9.9 vCPU-hours."]}}